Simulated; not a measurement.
{"formula": "Na6Be8O11", "space_group": "P-1", "property": "orbital make-up of the electronic states", "method": {"name": "r²SCAN, with Löwdin's projections of the states", "program": "our DFT code", "known_error": "In our tests on 61 crystals, our DFT code and VASP agreed within 0.05 eV on a centre and 1 point on a share nine times in ten, but another choice of orbitals often changes a share by 10 to 60% of itself, and typically moves a centre by 0.1 eV, or by 0.3 for an early metal's d and 0.7 for a metal's p."}, "notes": ["Our DFT code projects the states on free atoms' orbitals, made orthogonal by Löwdin's method, and our own script averages over energy, so counts and shares are approximate.", "A shell's centre is the mean energy of the middle 80% of its filled states, over all its element's atoms, and its marks are the means around their 10% and 90% points. Its count includes its share of the bonds, so a formally empty shell has one too.", "What a shell has below the lowest energy that is counted, as in the 2s bands of N, O and F, is left out, so its count can be short.", "Energies are from the valence-band top, and states are counted down to −12 eV. A shell may have gaps between its marks, so its centre is a mean and needn't be a level. Weight in a distant band can pull a mark far out, and the centre too.", "The shares of the highest filled and the lowest empty state are means over any states that are degenerate with them. Those within 0.3 eV can differ, since a flatter band nearby can outweigh that state.", "The remaining notes are on the crystal's structure and ground state.", "The gap in r²SCAN is typically 20 to 30% too narrow, by our tests."], "caution": "Some of these results are doubtful; see the notes after them.", "values": {"filled_shells": {"O 2p": {"electrons_per_atom": 5.1, "centre_eV": -2.01, "lower_mark_eV": -4.3, "upper_mark_eV": -0.4}}, "shares_within_0.3_eV_of_the_valence_band_top_percent": {"O 2p": 96, "the rest": 4}, "shares_within_0.3_eV_of_the_conduction_band_bottom_percent": {"O 2p": 7, "the rest": 93}, "shares_of_the_highest_filled_state_percent": {"O 2p": 97, "the rest": 3}, "shares_of_the_lowest_empty_state_percent": {"O 2p": 4, "the rest": 96}}, "structure": {"cell": {"a": 5.204, "b": 6.379, "c": 8.228, "alpha": 103.01, "beta": 94.43, "gamma": 103.22}, "sites": [["Na", "2i", 0.0337, 0.2584, 0.5812], ["Na", "2i", 0.1949, 0.7701, 0.7822], ["Na", "2i", 0.2208, 0.3866, 1.0003], ["Be", "2i", 0.1658, 0.9751, 0.1524], ["Be", "2i", 0.4447, 0.429, 0.3638], ["Be", "2i", 0.4642, 0.735, 0.2549], ["Be", "2i", 0.4763, 0.1364, 0.4493], ["O", "1a", 0, 0, 0], ["O", "2i", 0.2136, 0.7462, 0.149], ["O", "2i", 0.2589, 0.1723, 0.3115], ["O", "2i", 0.3311, 0.6124, 0.4914], ["O", "2i", 0.3633, 0.0501, 0.613], ["O", "2i", 0.4273, 0.4762, 0.7814]], "relaxed_in": "r²SCAN", "starting_structure": "a measured one from the Crystallography Open Database"}, "ground_state": {"method": "r²SCAN", "program": "our DFT code", "energy_above_hull_meV_per_atom": 4, "magnetic_order": "none"}, "notes_on_the_results": {"notes": ["The rest of the states lies in shells that aren't named, such as most elements' outer s, or in no orbital, as between the atoms. At the conduction-band bottom it is so large that the named shells are a poor description. Most metals' empty p shells aren't projected on, so their neighbours' counts and shares take in part of that weight."]}, "run_times": {"this_property": ["Our DFT code, r²SCAN single point with density of states (25 atoms, 80 k-points, 693-point k-mesh for the density of states): 39 s on 16 vCPUs (AMD EPYC)."]}}